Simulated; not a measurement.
{"formula": "Y4RuRh", "space_group": "I4_1/amd", "property": "electric field gradients and quadrupole couplings", "method": {"name": "r²SCAN", "program": "dft", "known_error": "In our tests on 74 crystals, 83 quadrupole couplings of various elements lay typically 10% from the measured ones, and within 25% four times in five, though small ones can be far off."}, "notes": ["The gradients are for atoms at rest. Vzz is the tensor's principal value of largest size. A coupling is the size of eQVzz/h, for the isotope's tabulated quadrupole moment Q (Stone, IAEA, INDC(NDS)-0833, 2021)."], "caution": "Some of these results are doubtful; see the notes after them.", "values": {"sites": {"Y": {"Vzz_1e21_V_per_m2": null}, "Ru": {"Vzz_1e21_V_per_m2": -0.31, "asymmetry": 0.0, "Vzz_axis": "along c", "isotope": "101Ru", "quadrupole_coupling_size_MHz": 3.41, "highest_NQR_line_MHz": 1.02}, "Rh": {"Vzz_1e21_V_per_m2": 0.33, "asymmetry": 0.0}}}, "structure": {"origin_choice": 2, "cell": {"a": 6.767, "c": 13.531}, "sites": [["Y", "16f", 0.247, 0, 0], ["Ru", "4a", 0, 0.75, 0.125], ["Rh", "4b", 0, 0.25, 0.375]], "relaxed_in": "r²SCAN", "starting_structure": "a calculated one from the Alexandria database"}, "ground_state": {"method": "r²SCAN", "program": "dft", "energy_above_hull_meV_per_atom": 93, "magnetic_order": "none"}, "notes_on_the_results": {"notes": ["In 10²¹ V/m², Vzz comes out as −0.1 (asymmetry 0.49) at Y. That isn't given as a value, since it changes much with the k-points.", "At Ru, a coarser mesh of k-points changes the gradient by 6%.", "By Löwdin's projections, Ru's d orbitals hold 7.68 electrons, and dxy + dx²−y² − (dxz + dyz)/2 − dz² is +0.01, with z along the axis of Vzz. These counts move charge from anions to cations, so they compare only between sites with like neighbours, and to about 0.03 electron. A positive imbalance makes Vzz more positive, but uneven p orbitals, which aren't counted, often outweigh it.", "At Rh, a coarser mesh of k-points may change the gradient by up to a quarter, or by 0.04 × 10²¹ V/m² where it is small."]}, "run_times": {"this_property": ["r²SCAN single point with electric field gradients (12 atoms, 600 k-points): 14 s on 16 vCPUs (Intel Xeon).", "r²SCAN single point with electric field gradients (12 atoms, 288 k-points): 30 s on 4 vCPUs (Intel Xeon).", "r²SCAN single point (12 atoms, 288 k-points): 30 s on 4 vCPUs (Intel Xeon).", "Together these used 7.7 vCPU-minutes."]}}